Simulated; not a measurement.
{"formula": "Ti3V2Zn", "space_group": "P4/mmm", "property": "magnetocrystalline anisotropy and orbital moments", "method": {"name": "r²SCAN with spin–orbit coupling, in the projected form, by second variation, summed by tetrahedra", "program": "dft", "known_error": "On 20 ferromagnetic metals in our tests, given their measured structures and orders, it had the measured easy direction for 16 and the anisotropy constant within a factor of two for 10, but another order can reverse its sign. r²SCAN has no unique form for spins that can tilt. On 60 random magnets with small cells, in the DFT code but with smearing, older PAW data and coarser k-meshes, the spin–orbit part in its multicollinear form, which we trust less, differed from the projected form's by a median of 21%, and had the other sign for 6. In the projected form, second variation came within 10% of self-consistent runs for 56 of the 58 of those that had both."}, "notes": ["In the calculated order, spins are opposed in all of the V–V pairs at 3.17 Å and in none at 4.49 Å. The real crystal's pattern can be another.", "The anisotropy is for 0 K, and includes the dipolar energy. We haven't tested the orbital moments against measurements.", "The remaining notes are on the crystal's structure and ground state.", "r²SCAN can give a metal moments that are too large, or that the real one lacks, and can choose the wrong order.", "r²SCAN's large moments on V made several metals' volumes over 5% too large in our tests."], "values": {"anisotropy_constant_MJ_per_m3": 0.081, "anisotropy_energy_meV_per_magnetic_atom": 0.024, "easy_axis": "c", "direction_is_clear_of_the_k_point_error": true, "orbital_moments_μB": {"spins along c": {"V": -0.022}, "spins along a": {"V": -0.021}}}, "structure": {"cell": {"a": 3.171, "c": 9.484}, "sites": [["Ti", "1a", 0, 0, 0], ["Ti", "2g", 0, 0, 0.3363], ["V", "2h", 0.5, 0.5, 0.1674], ["Zn", "1d", 0.5, 0.5, 0.5]], "relaxed_in": "r²SCAN", "starting_structure": "a calculated one from the Alexandria database"}, "ground_state": {"method": "r²SCAN", "program": "dft", "energy_above_hull_meV_per_atom": 0, "magnetic_order": "antiferromagnetic"}, "notes_on_the_results": {"notes": ["Spin–orbit coupling is added to the collinear state by second variation. In r²SCAN the spin moments within atomic spheres are V ±2.12 μB.", "The easy axis is c. Spins at right angles to it, along a, cost 0.0242 meV per magnetic atom more, so K = 0.081 MJ/m³, to within about 0.001 from the k-points and how they are summed.", "In meV per magnetic atom, the energy along a less that along c is made of +0.0124 from spin–orbit coupling in second variation with smearing, +0.0003 from removing the smearing and +0.0116 from the dipolar fields between the atoms (without a sample's shape). Half the change in each element's spin–orbit energy is Ti +0.0114, V −0.0037, Zn +0.0047. That splits what two elements cause together equally between them, and would add up to the first part if second order were exact.", "Orbital moments are means over a site's atoms, projected on orthogonalised (Löwdin) atomic orbitals, in second variation, and positive where parallel to the atom's spin.", "The dipolar part is summed over the spin density of the run without spin–orbit coupling. It leaves out each atom's field on itself, taking an atom to be all the points that lie nearest to it. With touching spheres as the atoms, it would be +0.0119 meV per magnetic atom, in place of +0.0116.", "In its projected form, r²SCAN sees the spin density only along the direction that is being tested, so a tilt of the spins away from that direction has no exchange field.", "The finest k-mesh has 1,728 points. The directions' energies are summed on it by tetrahedra, which have no smearing but converge more slowly with the k-mesh. The density, the spin and orbital moments and the elements' shares have a Gaussian smearing of 0.1 eV. The PAW data and the cutoff, of 429 eV, are the defaults of the DFT code."]}, "run_times": {"this_property": ["r²SCAN single point (12 atoms, 216 k-points, spin-polarised): 66 s on 4 vCPUs (Intel Xeon).", "NumPy and SciPy, dipolar sum over the spin density: 15 s on 4 vCPUs (Intel Xeon).", "r²SCAN single point with force-theorem magnetic anisotropy, continued from the converged state (12 atoms, 216 k-points, 1,728-point k-mesh for the non-self-consistent bands, spin-polarised): 12 min on 4 vCPUs (Intel Xeon).", "Together these used 53 vCPU-minutes."]}}